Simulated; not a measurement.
{"formula": "ScHf2In3", "space_group": "P4/mmm", "property": "a calculation that gave no result", "of": {"calculation": "magnetocrystalline anisotropy", "settings": {"functional": "r2SCAN", "self-consistent": false}}, "method": {"name": "magnetocrystalline anisotropy, for the crystal as relaxed in r²SCAN", "program": "dft"}, "notes": ["The remaining notes are on the crystal's structure and ground state.", "r²SCAN can give a metal moments that are too large, or that the real one lacks, and can choose the wrong order."], "caution": "The crystal's structure or ground state is in some doubt; see the notes after the results.", "structure": {"cell": {"a": 3.123, "c": 13.28}, "sites": [["Sc", "1a", 0, 0, 0], ["Hf", "2g", 0, 0, 0.3355], ["In", "1d", 0.5, 0.5, 0.5], ["In", "2h", 0.5, 0.5, 0.1683]], "relaxed_in": "r²SCAN", "starting_structure": "a calculated one from the Alexandria database"}, "ground_state": {"method": "r²SCAN", "program": "dft", "energy_above_hull_meV_per_atom": 1, "magnetic_order": "antiferromagnetic", "kind_of_order_is_decided_in_this_method": false}, "notes_on_the_results": {"notes": ["The anisotropy is not settled, since the spins' response to spin–orbit coupling could not be solved.", "The remaining notes are on the crystal's structure and ground state.", "The magnetic order is undecided, since the lowest states are too close to rank with confidence."]}, "run_times": {"this_calculation": ["r²SCAN single point with force-theorem magnetic anisotropy, stopped by an error (12 atoms, 162 k-points, spin-polarised): 41 s on 16 vCPUs (AMD EPYC)."]}}